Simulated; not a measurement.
{"formula": "Rb3CaNi2F9", "space_group": "P-3m1", "property": "band gap", "method": {"name": "HSE06, without phonons or spin–orbit coupling", "program": "dft", "known_error": "In our tests on 44 magnetic insulators of 3d metals, HSE06 missed the measured gap, mostly an edge of absorption, by 0.7 eV on average, and was usually too wide."}, "notes": ["Excitations within a partly filled d shell can absorb light far below this gap.", "The remaining notes are on the crystal's structure and ground state.", "r²SCAN+U can choose the wrong magnetic order, or give one to a crystal that really has none."], "structure": {"cell": {"a": 5.921, "c": 7.28}, "sites": [["Rb", "1a", 0, 0, 0], ["Rb", "2d", "1/3", "2/3", 0.3252], ["Ca", "1b", 0, 0, 0.5], ["Ni", "2d", "1/3", "2/3", 0.842], ["F", "3e", 0.5, 0, 0], ["F", "6i", 0.1753, 0.8247, 0.6799]], "relaxed_in": "r²SCAN+U (U = 2.4 eV on Ni)", "starting_structure": "a calculated one from the Alexandria database"}, "values": {"band_gap_eV": 6.49, "gap_type": "indirect, but nearly direct", "valence_top_at": "L", "conduction_bottom_at": "K", "least_direct_gap_eV": 6.51, "least_direct_gap_at": "L", "sizes_of_the_largest_moments_within_atomic_spheres_μB": {"Ni": 1.76}}, "ground_state": {"method": "r²SCAN+U", "program": "dft", "energy_above_hull_meV_per_atom": 2, "band_gap_eV": 5.39, "magnetic_order": "antiferromagnetic"}, "run_times": {"this_property": ["HSE06 single point with band energies (15 atoms, 36 k-points, bands at 4 k-points, spin-polarised): 71 s on 16 vCPUs (Intel Xeon)."]}}